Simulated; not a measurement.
{"reaction": "GaMe2(OMe) → GaMe2 + OMe", "what": "Loss of OMe from methoxodimethylgallium as a radical, in the gas", "ligands": {"Me": "methyl", "OMe": "methoxo"}, "about": "Each species is calculated as one uncharged molecule in vacuum, in its lowest form found, whatever its form in a real solid, liquid or vapour. Molecules are chosen to fill series, and some have never been made.", "series": ["Loss of OMe from MMe2(OMe) as a radical, in the gas", "Loss of X from GaMe2X as a radical, in the gas", "Loss of OMe from Ga(OMe)Z2 as a radical, in the gas", "Loss of OMe from Ga(OMe)ₙMe₃₋ₙ as a radical, in the gas"], "method": {"program": "The DFT code, in Gaussian basis sets, with all electrons and scalar relativity (X2C).", "structures": "Shapes, conformers and spins were searched with the learned potential OrbMol-v2. The lowest few of each spin were then relaxed in PBE0-D3(BJ), which also gave the harmonic vibrations. That used x2c-TZVPPall on C and H, and the energies' basis on other atoms.", "energies": "Single points on those structures, each with a search for lower electronic states, in x2c-TZVPPall (quadruple zeta from K on) with added diffuse functions, and with no counterpoise correction. Open shells are unrestricted, and so is a singlet where that lowers it. Each species has the spin that is lowest in ωB97M-V, which is the main method. ωB97M(2) is a double hybrid.", "CCSD(T)": "On restricted Hartree–Fock orbitals, in x2c-TZVPPall, plus MP2's change on going to x2c-QZVPPall with added diffuse functions. Hf to Hg instead have cc-pwCVTZ-PP and cc-pwCVQZ-PP, with core potentials. The valence is correlated, with any shells just under it, and the rest is frozen. It isn't extrapolated to a complete basis.", "thermal_terms": "An ideal gas at 1 bar, of rigid rotors with PBE0-D3(BJ)'s unscaled harmonic vibrations. The entropy of modes under about 100 cm⁻¹ is damped by Grimme's formula. Only one conformer counts, so entropies and free energies of floppy molecules are rough. All the methods share these terms, and the spin–orbit shift.", "charges_and_bond_orders": "Intrinsic charges and spin populations come from the DFT code's own form of intrinsic atomic orbitals, and bond orders are Wiberg–Mayer indices in similar orbitals.", "spin_orbit_coupling": "Only degenerate radicals' first-order lowering is counted, from their PBE0 orbitals, or for a free atom from the DFT code's built-in PBE atom."}, "check_against_measurements": "This reaction counts as unchecked, as the check had too few cases like it. On 36 measured main-group bond enthalpies (nearly all to H, halogens or alkyls, and none of them to Ga or In), ωB97M-V is off by a mean of 10 kJ/mol (3.1%), and passes the marks that were set beforehand.", "check_of_the_search": "Of 139 random reactions that were searched again, with 2.5 times the effort and other random starts, 0 of 263 species and 2 of 32 saddles came out over 4 kJ/mol lower. The largest fall in a barrier was 41 kJ/mol (13%). The reaction enthalpies moved by a mean of 0.1 kJ/mol (0.04%). That leaves out 1 whose repeat hadn't ended.", "products_less_reactants": {"enthalpy_at_298_K_kJ_per_mol": {"ωB97M-V": 391.4, "PBE0-D3(BJ)": 376.0, "r²SCAN-D4": 374.5, "ωB97M(2)": 403.3, "CCSD(T)": 408.4}, "agreement": "The 5 values agree on its sign. They span 34 kJ/mol, or 9% of ωB97M-V's.", "its_parts_kJ_per_mol": {"ωB97M-V electronic energy": 408.1, "spin–orbit shift": -0.8, "PBE0-D3(BJ) zero-point energy": -18.5, "heating to 298 K": 2.6}, "PBE0-D3(BJ)_entropy_at_298_K_J_per_mol_K": 164, "ωB97M-V_Gibbs_energy_at_1_bar_kJ_per_mol": {"298 K": 342, "500 K": 308, "700 K": 274}, "D3(BJ)_dispersion's_part_of_PBE0's_value_kJ_per_mol": 5.6}, "the_broken_bond_in_PBE0-D3(BJ)": {"ligand": "OMe", "distances_Å": {"Ga–O": 1.79}, "bond_order": 0.85, "relaxed_force_constant_N_per_m": 345, "ligand's_intrinsic_charge_e": -0.45, "ligand's_Bader_charge_e": -0.67, "electronic_energy_to_part_the_unrelaxed_fragments_kJ_per_mol": 404, "their_relaxation_afterwards_kJ_per_mol": {"the rest": -7, "the ligand": -5}}, "ceilings_on_the_rate": {"method": "A rough ceiling, as no path was searched: the equilibrium constant, times the rate at which the two products would rejoin if every collision of hard spheres 5 Å across did so, and at most kT/h. A barrier to rejoining, a change of spin or the need to line up makes the real rate lower, perhaps by powers of ten. It's the forward rate alone, in the high-pressure limit, so a small molecule at a reactor's pressure can be far slower, and a surface far faster. The rates aren't checked against measurements, and an error of 10 kJ/mol changes one 8-fold at 300 °C. The methods share their entropies, whose error can be tenfold too, and isn't in the spread.", "200 °C": {"log10_of_the_rate_per_s": {"ωB97M-V": -24.6, "PBE0-D3(BJ)": -22.9, "r²SCAN-D4": -22.7, "ωB97M(2)": -25.9, "CCSD(T)": -26.5}, "spread_across_methods_in_powers_of_ten": 3.7, "in_ωB97M-V": {"set_by": "the products' parting", "ΔH_kJ_per_mol": 391, "log10_of_the_prefactor_of_exp(−ΔH/RT)_per_s": 18.5}}, "300 °C": {"log10_of_the_rate_per_s": {"ωB97M-V": -17.1, "PBE0-D3(BJ)": -15.7, "r²SCAN-D4": -15.5, "ωB97M(2)": -18.2, "CCSD(T)": -18.6}, "spread_across_methods_in_powers_of_ten": 3.1, "in_ωB97M-V": {"set_by": "the products' parting", "ΔH_kJ_per_mol": 390, "log10_of_the_prefactor_of_exp(−ΔH/RT)_per_s": 18.5}}, "400 °C": {"log10_of_the_rate_per_s": {"ωB97M-V": -11.8, "PBE0-D3(BJ)": -10.6, "r²SCAN-D4": -10.5, "ωB97M(2)": -12.7, "CCSD(T)": -13.1}, "spread_across_methods_in_powers_of_ten": 2.6, "in_ωB97M-V": {"set_by": "the products' parting", "ΔH_kJ_per_mol": 389, "log10_of_the_prefactor_of_exp(−ΔH/RT)_per_s": 18.4}}}, "species": [{"species": "GaMe2(OMe)", "name": "methoxodimethylgallium", "formula": "C3H9GaO", "spin": "singlet", "starts_relaxed": {"by the learned potential": 24, "by DFT, until clearly higher": 1}, "in_PBE0-D3(BJ)": {"bonds_to_the_centre": [{"ligand": "Me", "count": 1, "distances_Å": {"Ga–C": 1.943}, "bond_order": 0.89, "relaxed_force_constant_N_per_m": 245, "ligand's_intrinsic_charge_e": -0.29}, {"ligand": "Me", "count": 1, "distances_Å": {"Ga–C": 1.953}, "bond_order": 0.87, "relaxed_force_constant_N_per_m": 234, "ligand's_intrinsic_charge_e": -0.3}, {"ligand": "OMe", "count": 1, "distances_Å": {"Ga–O": 1.79}, "bond_order": 0.85, "relaxed_force_constant_N_per_m": 345, "ligand's_intrinsic_charge_e": -0.45}], "angles_degrees": {"C–Ga–C": [131], "C–Ga–O": [112, 116]}, "centre's_charge_e": {"intrinsic": 1.04, "Bader": 1.47}, "dipole_moment_D": 1.65, "highest_filled_level_eV": -7.46, "orbital_gap_eV": 7.05, "zero_point_energy_kJ_per_mol": 297.1, "entropy_at_298_K_J_per_mol_K": 392, "strongest_harmonic_infrared_bands_[cm⁻¹,km/mol]": [[603, 79], [775, 69], [1135, 185], [2985, 95], [3043, 60]], "atoms_Å": "Ga 0.000 0.000 0.000; C 1.284 -0.989 1.072; H 2.225 -0.441 1.146; H 0.910 -1.134 2.087; H 1.477 -1.963 0.623; C -0.790 1.771 0.236; H -0.553 2.410 -0.617; H -0.421 2.252 1.142; H -1.878 1.699 0.300; C -1.435 -0.432 -2.390; O -0.518 -0.913 -1.450; H -0.976 -0.396 -3.385; H -2.304 -1.098 -2.450; H -1.806 0.576 -2.160"}}, {"species": "GaMe2", "name": "dimethylgallium", "formula": "C2H6Ga", "spin": "doublet", "⟨S²⟩_in_ωB97M-V": 0.752, "starts_relaxed": {"by the learned potential": 16, "by DFT, until clearly higher": 1}, "in_PBE0-D3(BJ)": {"bonds_to_the_centre": [{"ligand": "Me", "count": 2, "distances_Å": {"Ga–C": 1.987}, "bond_order": 0.91, "relaxed_force_constant_N_per_m": 194, "ligand's_intrinsic_charge_e": -0.29}], "angles_degrees": {"C–Ga–C": [119]}, "centre's_charge_e": {"intrinsic": 0.59, "Bader": 0.81}, "centre's_intrinsic_spin_population": 0.76, "dipole_moment_D": 0.6, "highest_filled_level_eV": -4.92, "orbital_gap_eV": 3.0, "zero_point_energy_kJ_per_mol": 183.1, "entropy_at_298_K_J_per_mol_K": 323, "strongest_harmonic_infrared_bands_[cm⁻¹,km/mol]": [[501, 15], [542, 47], [774, 46], [3034, 21], [3117, 23]], "atoms_Å": "Ga 0.000 0.000 0.000; C -1.288 1.513 0.033; H -2.284 1.221 0.361; H -0.901 2.288 0.702; H -1.352 1.936 -0.973; C 1.880 0.365 -0.533; H 2.501 -0.528 -0.547; H 2.306 1.087 0.170; H 1.880 0.819 -1.527"}}, {"species": "OMe", "name": "methoxyl radical", "formula": "CH3O", "smiles": "C[O]", "spin": "doublet", "⟨S²⟩_in_ωB97M-V": 0.754}], "run_times": ["search over shapes, conformers and spins, with the learned potential OrbMol-v2, 3 runs (5 to 14 atoms): 16 to 46 s each on 4 vCPUs (AMD EPYC).", "PBE0-D3(BJ) relaxations and vibrations, in the DFT code, 3 runs (5 to 14 atoms): 26 to 120 s each on 4 vCPUs (AMD EPYC).", "single points in four functionals, with PBE0's charges and bond orders, in the DFT code, 3 runs (5 to 14 atoms): 17 to 87 s each on 4 vCPUs (AMD EPYC).", "CCSD(T) in a triple-zeta basis, and MP2 in a quadruple-zeta one, in the DFT code (14 atoms): 48 s on 16 vCPUs (AMD EPYC).", "CCSD(T) in a triple-zeta basis, and MP2 in a quadruple-zeta one, in the DFT code (9 atoms): 42 s on 8 vCPUs (AMD EPYC).", "CCSD(T) in a triple-zeta basis, and MP2 in a quadruple-zeta one, in the DFT code (5 atoms): 16 s on 4 vCPUs (AMD EPYC).", "PBE0-D3(BJ) single points of the two unrelaxed fragments, in the DFT code (9 atoms): 9 s on 4 vCPUs (AMD EPYC)."]}